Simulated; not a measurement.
{"formula": "Mo", "space_group": "Im-3m", "property": "relaxed structure and ground state", "method": {"name": "AM05", "program": "VASP 6.6.1", "in_general": "The crystal is relaxed with density functional theory in VASP, a plane-wave PAW code, using AM05, a GGA functional, with spin. DFT starts from a learned potential's guess (PET-MAD or PET-OMat) where that lies near the starting structure, and from the starting structure too where the guess goes far. A few collinear magnetic orders are tried wherever a moment survives, and the relaxation keeps the starting symmetry unless such an order lowers it. All this is at 0 K, for perfectly ordered crystals, without zero-point energy, spin–orbit coupling, a Hubbard U or long-range dispersion forces. VASP gives the energies, forces and stresses, and our own optimiser moves the atoms and the cell, with the stress corrected for the finite cutoff."}, "structure": {"cell": {"a": 3.126}, "sites": [["Mo", "2a", 0, 0, 0]], "relaxed_in": "AM05", "starting_structure": "a measured one from the Crystallography Open Database", "before_relaxation": {"space_group": "Im-3m", "cell": {"a": 3.146}, "sites": [["Mo", "2a", 0, 0, 0]]}}, "values": {"volume_Å3_per_atom": 15.27, "density_g_per_cm3": 10.43, "formation_energy_eV_per_atom": 0.0, "band_gap_eV": 0.0, "magnetic_order": "none"}, "measured": ["Measured at an unlisted temperature: a = 3.146 Å (Bernuy-Lopez et al., Chemistry of Materials, 2007; COD 4001313). The relaxed volume is 1.9% smaller."], "notes_on_the_results": {"notes": ["Relaxed Mo: space group Im-3m, 1 atom in the primitive cell, 15.27 Å³ per atom, 10.43 g/cm³", "Neighbours: Mo has 14 Mo (8 at 2.71 and 6 at 3.13 Å).", "Formation energy: 0.000 eV per atom, from bcc Mo (space group Im-3m).", "Magnetism: no moments. No lower state came from starting with parallel spins.", "Band gap (AM05): none, so it is a metal. The density of states at the Fermi level, averaged over about 0.1 eV, is 0.59 per eV per atom."]}, "run_times": {"this_calculation": ["VASP, AM05 single point, 3 runs (1 atom, light settings): from 9 s (7×7×7 k-mesh, spin-polarised) to 13 s (14×14×14 k-mesh, spin-polarised) on 16 vCPUs (AMD EPYC), summing to 31 s.", "The learned potential PET-OMat, finite-difference Hessian to precondition DFT's relaxation, 2 runs (1 atom): 8 s each on 4 vCPUs (Intel Xeon).", "VASP, AM05 relaxation, 2 runs (1 atom, 3 steps): 16 s (15×15×15 k-mesh) and 20 s (20×20×20 k-mesh) on 16 vCPUs (Intel Xeon).", "VASP, AM05 single point with band energies (1 atom, 15×15×15 k-mesh, bands at 232 k-points): 13 s on 16 vCPUs (AMD EPYC).", "Together these used 22 vCPU-minutes."]}}